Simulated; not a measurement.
{"material": "amorphous Zr₀.₈Ti₀.₂O₁.₄₅N₀.₃₆ on 4H-SiC", "family": "amorphous insulators on GaN and silicon carbide", "design": {"channel": "4H-SiC", "host": "Zr", "guest": "Ti", "share": 0.2, "nitrogen": 0.2}, "what": "one cell of amorphous Zr₀.₈Ti₀.₂O₁.₄₅N₀.₃₆", "formula": "Ti7Zr28N12O52", "method": "Quenched from the melt with the learned potential PET-MAD, which also gave the vibrations, and relaxed with its cell in r²SCAN (our DFT code). The gap with vibrations is from one snapshot, so its difference from the gap at rest is noisy. A gap is at Γ. It passes over one filled level for every 20 anions, and up to as many empty ones that are spread over fewer than ten atoms. The optical permittivity is from r²SCAN in VASP.", "check_against_measurements": {"summary": "Barriers for holes were compared with 18 photoemission values from three groups, mostly of simple oxides on GaN. A change of insulator within one group's values was 0.63 eV off, against 1.03 eV for predicting no change, but among the metal oxides alone it was hardly better than predicting no change. Barriers for electrons failed the same check (1.6 eV off, no better than no change), and oxynitrides, the interface's own dipole and the other properties are unchecked.", "properties": {"barrier for holes": {"bar": "missed, with an error in a change of 0.63 eV, where 0.5 was allowed and predicting no change gives 1.03", "least_change_taken_as_resolved": "0.65 eV"}}, "failed": {"barrier for electrons": "an error in a change of 1.63 eV, against a bar of 0.50 and 1.60 for predicting no change"}}, "known_limit": "Against 12 measured cases on GaN and SiC, ten of this method's conduction edges were within about 0.8 eV, as often high as low. MgO's was about 3 eV too low, and that of an oxide of Al and Ti 1.5 eV too high. So a change in the barrier for electrons between insulators was no better than predicting none.", "caveats": ["By our own rule, a cell is partly crystallised if its cations' strongest Bragg peak is over half a perfect crystal's. Glassy ones have 0.15 to 0.4 of it, and some lie between.", "The hybrid's gaps of these glasses can miss those of real films by about 2 eV either way. Silica's is 9.9 eV against a measured 8.9 (Afanas'ev and Stesmans, 2000), and MgO's barriers on GaN are 2.3 eV for holes and 0.1 for electrons, against a measured 1.2 and 2.8 (Supardan and colleagues, 2019)."], "quench_ps": 14.1, "partly_crystallised": false, "density_g_cm3": 4.844, "optical_permittivity_zz": 5.036, "gap_ev": {"r2scan": 3.144, "hse06": 4.105, "dielectric_dependent_pbe0": 4.425, "dielectric_dependent_pbe0_with_vibrations": 4.087}, "cations": {"Ti": {"anions_around": 5.429, "median_bond_angstrom": 1.952}, "Zr": {"anions_around": 6.143, "median_bond_angstrom": 2.128}}, "largest_force_left_ev_angstrom": 0.041, "structure_from_learned_potential": {"lattice_angstrom": [[10.994, 0.0, 0.0], [0.0, 10.994, 0.0], [0.0, 0.0, 10.994]], "sites_fractional": [["Ti", 0.1566, 0.606, 0.3844], ["Zr", 0.2212, 0.1145, 0.2805], ["Ti", 0.9328, 0.6173, 0.6076], ["Zr", 0.4847, 0.2722, 0.2603], ["Zr", 0.3575, 0.4486, 0.4535], ["O", 0.0678, 0.2467, 0.8266], ["O", 0.9038, 0.6575, 0.4441], ["Zr", 0.3478, 0.9323, 0.7928], ["O", 0.7157, 0.1581, 0.6713], ["O", 0.7753, 0.6157, 0.67], ["O", 0.6465, 0.1824, 0.2291], ["N", 0.1779, 0.4645, 0.4767], ["O", 0.9463, 0.1959, 0.6066], ["Zr", 0.0096, 0.3604, 0.2007], ["O", 0.1131, 0.7031, 0.5395], ["O", 0.1919, 0.5433, 0.0174], ["O", 0.5244, 0.2625, 0.8001], ["O", 0.8407, 0.1585, 0.4002], ["Zr", 0.5429, 0.5118, 0.1082], ["N", 0.1205, 0.7726, 0.0384], ["Zr", 0.135, 0.4152, 0.8859], ["O", 0.0898, 0.3135, 0.0439], ["Ti", 0.1365, 0.8839, 0.1706], ["O", 0.8333, 0.9372, 0.1416], ["Zr", 0.4267, 0.4466, 0.7573], ["N", 0.3031, 0.9097, 0.2057], ["Zr", 0.0153, 0.8424, 0.4387], ["Zr", 0.7627, 0.7854, 0.7669], ["O", 0.3973, 0.3258, 0.5983], ["O", 0.6182, 0.2998, 0.4288], ["O", 0.8362, 0.7298, 0.9391], ["O", 0.3168, 0.6443, 0.3839], ["O", 0.9798, 0.4656, 0.6197], ["O", 0.6543, 0.603, 0.4056], ["N", 0.0476, 0.003, 0.8588], ["Zr", 0.6052, 0.6082, 0.5773], ["Zr", 0.8399, 0.5486, 0.982], ["O", 0.555, 0.8633, 0.1666], ["O", 0.6732, 0.969, 0.5209], ["N", 0.9311, 0.5422, 0.1438], ["Zr", 0.8356, 0.0445, 0.5581], ["O", 0.3072, 0.3394, 0.8651], ["O", 0.4956, 0.8313, 0.4244], ["O", 0.4147, 0.6498, 0.1306], ["Zr", 0.3153, 0.6673, 0.9509], ["Zr", 0.0536, 0.8219, 0.8673], ["Zr", 0.7129, 0.8268, 0.0757], ["O", 0.2685, 0.0679, 0.6894], ["Zr", 0.2708, 0.6871, 0.6425], ["O", 0.0801, 0.9775, 0.3318], ["N", 0.2241, 0.7791, 0.806], ["Zr", 0.4145, 0.775, 0.2766], ["O", 0.4072, 0.8368, 0.9529], ["O", 0.1699, 0.2365, 0.579], ["O", 0.3668, 0.8396, 0.6264], ["O", 0.1408, 0.5036, 0.2453], ["O", 0.6946, 0.423, 0.2278], ["Zr", 0.5836, 0.2609, 0.6091], ["Zr", 0.9194, 0.0554, 0.2525], ["O", 0.8048, 0.9537, 0.7301], ["N", 0.5759, 0.1021, 0.9959], ["N", 0.4182, 0.5709, 0.6016], ["O", 0.8129, 0.1566, 0.9301], ["O", 0.6038, 0.4419, 0.6658], ["O", 0.3709, 0.1459, 0.1657], ["Ti", 0.53, 0.9196, 0.5641], ["Zr", 0.4368, 0.9785, 0.0723], ["Zr", 0.0001, 0.1457, 0.9745], ["O", 0.7006, 0.6459, 0.1363], ["O", 0.9749, 0.5044, 0.8766], ["N", 0.5066, 0.3327, 0.0801], ["O", 0.6083, 0.7757, 0.6575], ["O", 0.5202, 0.9839, 0.7457], ["N", 0.8696, 0.2334, 0.1655], ["O", 0.7067, 0.4286, 0.9847], ["O", 0.9522, 0.7471, 0.7228], ["O", 0.4672, 0.5528, 0.9173], ["O", 0.8897, 0.4048, 0.364], ["Zr", 0.0339, 0.3291, 0.5054], ["Ti", 0.322, 0.1555, 0.5431], ["Ti", 0.7561, 0.2808, 0.3237], ["Zr", 0.7944, 0.5647, 0.2988], ["N", 0.0863, 0.7407, 0.2766], ["O", 0.4826, 0.1049, 0.5507], ["O", 0.4558, 0.4535, 0.2861], ["O", 0.6693, 0.8803, 0.9088], ["N", 0.0777, 0.0539, 0.1278], ["O", 0.2728, 0.0427, 0.4367], ["Zr", 0.7003, 0.2475, 0.0553], ["Ti", 0.084, 0.6273, 0.137], ["O", 0.3325, 0.0622, 0.9356], ["Zr", 0.0854, 0.1063, 0.6992], ["O", 0.3372, 0.2585, 0.3795], ["Zr", 0.4239, 0.2235, 0.9492], ["Zr", 0.6685, 0.0605, 0.8311], ["O", 0.0848, 0.244, 0.3275], ["O", 0.8642, 0.9262, 0.3969], ["O", 0.2566, 0.5467, 0.7826], ["O", 0.0121, 0.9655, 0.5836]]}, "structure_after_r2scan": {"lattice_angstrom": [[11.14, -0.203, 0.147], [-0.203, 10.867, -0.196], [0.147, -0.196, 11.023]], "sites_fractional": [["Ti", 0.1626, 0.6067, 0.3881], ["Zr", 0.2235, 0.1181, 0.2786], ["Ti", 0.9314, 0.6193, 0.601], ["Zr", 0.4899, 0.2769, 0.2571], ["Zr", 0.3584, 0.4491, 0.4573], ["O", 0.0625, 0.2436, 0.8308], ["O", 0.9085, 0.6593, 0.4384], ["Zr", 0.3401, 0.9325, 0.7909], ["O", 0.7125, 0.1613, 0.672], ["O", 0.7731, 0.618, 0.6587], ["O", 0.6404, 0.1775, 0.2277], ["N", 0.1833, 0.4723, 0.4912], ["O", 0.9485, 0.1935, 0.6088], ["Zr", 0.006, 0.3581, 0.2077], ["O", 0.1112, 0.7068, 0.539], ["O", 0.2012, 0.5406, 0.027], ["O", 0.5176, 0.2723, 0.7959], ["O", 0.8352, 0.1567, 0.4019], ["Zr", 0.5348, 0.5234, 0.1214], ["N", 0.1113, 0.7671, 0.0405], ["Zr", 0.1391, 0.4108, 0.8931], ["O", 0.0845, 0.3131, 0.0474], ["Ti", 0.1366, 0.8866, 0.1674], ["O", 0.8318, 0.9303, 0.1439], ["Zr", 0.4283, 0.4466, 0.759], ["N", 0.3004, 0.9231, 0.1979], ["Zr", 0.0183, 0.8424, 0.4377], ["Zr", 0.7623, 0.7836, 0.7659], ["O", 0.3974, 0.3228, 0.5961], ["O", 0.6177, 0.301, 0.43], ["O", 0.8301, 0.7275, 0.9359], ["O", 0.3209, 0.6455, 0.3874], ["O", 0.9713, 0.466, 0.6157], ["O", 0.6566, 0.6073, 0.4019], ["N", 0.045, 0.9963, 0.858], ["Zr", 0.6046, 0.6097, 0.5737], ["Zr", 0.8527, 0.5479, 0.9823], ["O", 0.5481, 0.8672, 0.1596], ["O", 0.6698, 0.9715, 0.5174], ["N", 0.9346, 0.543, 0.1487], ["Zr", 0.8345, 0.0432, 0.5567], ["O", 0.3067, 0.338, 0.8713], ["O", 0.4849, 0.846, 0.4186], ["O", 0.4064, 0.6543, 0.1338], ["Zr", 0.3178, 0.6654, 0.9478], ["Zr", 0.0508, 0.8129, 0.8692], ["Zr", 0.7079, 0.8233, 0.0734], ["O", 0.2636, 0.0644, 0.687], ["Zr", 0.2659, 0.6766, 0.6418], ["O", 0.0799, 0.9783, 0.3278], ["N", 0.219, 0.7738, 0.807], ["Zr", 0.4008, 0.7884, 0.2751], ["O", 0.4049, 0.8382, 0.9457], ["O", 0.1706, 0.2371, 0.5838], ["O", 0.3663, 0.8312, 0.628], ["O", 0.138, 0.4985, 0.2534], ["O", 0.698, 0.4135, 0.2254], ["Zr", 0.5824, 0.2596, 0.6109], ["Zr", 0.9201, 0.0506, 0.256], ["O", 0.8016, 0.953, 0.7227], ["N", 0.5747, 0.1102, 0.9881], ["N", 0.4191, 0.5702, 0.6031], ["O", 0.8137, 0.1439, 0.9316], ["O", 0.6012, 0.4454, 0.6632], ["O", 0.3732, 0.1547, 0.1605], ["Ti", 0.5277, 0.9226, 0.5654], ["Zr", 0.44, 0.9831, 0.0646], ["Zr", 0.996, 0.1406, 0.9794], ["O", 0.698, 0.6401, 0.1321], ["O", 0.9969, 0.5223, 0.8812], ["N", 0.5154, 0.3424, 0.0793], ["O", 0.6104, 0.7779, 0.6551], ["O", 0.5158, 0.9856, 0.7462], ["N", 0.8705, 0.2212, 0.1669], ["O", 0.7416, 0.4074, 0.9705], ["O", 0.9485, 0.7482, 0.7215], ["O", 0.4685, 0.5575, 0.917], ["O", 0.8837, 0.4036, 0.3636], ["Zr", 0.0395, 0.3263, 0.5107], ["Ti", 0.3202, 0.1548, 0.5453], ["Ti", 0.7522, 0.2738, 0.3262], ["Zr", 0.7957, 0.5601, 0.2985], ["N", 0.107, 0.7416, 0.2802], ["O", 0.4772, 0.1016, 0.5525], ["O", 0.4602, 0.4617, 0.2886], ["O", 0.6687, 0.8797, 0.9084], ["N", 0.0777, 0.0553, 0.1294], ["O", 0.2696, 0.0443, 0.4316], ["Zr", 0.7083, 0.2464, 0.0574], ["Ti", 0.0907, 0.6241, 0.1416], ["O", 0.3345, 0.0639, 0.9358], ["Zr", 0.0834, 0.103, 0.7005], ["O", 0.339, 0.2613, 0.3767], ["Zr", 0.427, 0.2303, 0.9505], ["Zr", 0.6694, 0.0584, 0.8272], ["O", 0.0824, 0.2465, 0.3318], ["O", 0.8676, 0.9216, 0.3989], ["O", 0.262, 0.5439, 0.7884], ["O", 0.01, 0.965, 0.5826]]}, "run_times": ["r²SCAN and HSE06 on the channel's crystal in our DFT code (8 atoms): 8 s on 16 vCPUs (Intel Xeon).", "melt, quench and vibrations of the glass with PET-MAD, 6 runs (99 atoms): 643 to 735 s each on 4 vCPUs (Intel Xeon).", "r²SCAN relaxation of the glass in our DFT code, 6 runs (99 atoms): 232 to 720 s each on 16 vCPUs (Intel Xeon).", "levels of the glass in our DFT code, once with HSE06 and twice with dielectric-dependent PBE0, 6 runs (99 atoms): 301 to 683 s each on 16 vCPUs (Intel Xeon).", "melt and quench of the insulator on the channel with PET-MAD, 10 runs (277 atoms): 645 to 2,069 s each on 16 vCPUs (AMD EPYC, Intel Xeon).", "r²SCAN relaxation of the stack in our DFT code, 10 runs (373 atoms): 207 to 551 s each on 16 vCPUs (Intel Xeon)."]}